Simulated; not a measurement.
{"formula": "CaYMg2", "space_group": "Fm-3m", "property": "orbital make-up of the electronic states", "method": {"name": "r²SCAN, with Löwdin's projections of the states", "program": "our DFT code", "known_error": "In our tests on 61 crystals, our DFT code and VASP agreed within 0.05 eV on a centre and 1 point on a share nine times in ten, but another choice of orbitals often changes a share by 10 to 60% of itself, and typically moves a centre by 0.1 eV, or by 0.3 for an early metal's d and 0.7 for a metal's p."}, "notes": ["Our DFT code projects the states on free atoms' orbitals, made orthogonal by Löwdin's method, and our own script averages over energy, so counts and shares are approximate.", "A shell's centre is the mean energy of the middle 80% of its filled states, over all its element's atoms, and its marks are the means around their 10% and 90% points. Its count includes its share of the bonds, so a formally empty shell has one too.", "Energies are from the Fermi level, and states are counted down to −17 eV. A shell may have gaps between its marks, so its centre is a mean and needn't be a level. Weight in a distant band can pull a mark far out, and the centre too.", "Densities of states are of both spins, and are converged to about 5%, except beside narrow peaks and in dips. Those at the Fermi level are averaged over about 0.1 eV, so beside a steep edge they take in its tail.", "The rest of the states lies in shells that aren't named, such as most elements' outer s, or in no orbital, as between the atoms. Most metals' empty p shells aren't projected on, so their neighbours' counts and shares take in part of that weight.", "The empty d shell of Ca is projected on for the shares, and not for the counts.", "The d shells of Ca and Y are wide enough to take in part of the neighbours' states, so their weight in the filled states and at the Fermi level can be too high."], "caution": "The crystal's structure or ground state is in some doubt; see the notes after the results.", "structure": {"cell": {"a": 7.765}, "sites": [["Ca", "4a", 0, 0, 0], ["Y", "4b", 0.5, 0.5, 0.5], ["Mg", "8c", 0.25, 0.25, 0.25]], "relaxed_in": "r²SCAN", "starting_structure": "a calculated one from the Alexandria database"}, "values": {"filled_shells": {"Y 4d": {"electrons_per_atom": 2.6, "centre_eV": -0.99, "lower_mark_eV": -2.5, "upper_mark_eV": -0.2}}, "states_at_the_fermi_level_per_eV_per_atom": 0.77, "mean_states_per_eV_per_atom_in_ranges_from_the_fermi_level": {"−1.5 to 0 eV": 0.72, "−0.3 to 0 eV": 0.84, "0 to 0.3 eV": 0.7, "0 to 1.5 eV": 0.77}, "shares_at_the_fermi_level_percent": {"Y 4d": 47, "Ca 3d": 19, "the rest": 34}, "states_at_the_fermi_level_per_eV_per_atom_of_its_element": {"Ca 3d": 0.59, "Y 4d": 1.44}}, "ground_state": {"method": "r²SCAN", "program": "our DFT code", "energy_above_hull_meV_per_atom": 30, "magnetic_order": "none"}, "notes_on_the_results": {"notes": ["Within 1.5 eV of the Fermi level the density of states, per eV and atom and averaged over about 0.1 eV, is highest (1.45) at the upper end of that range. Within 1.5 eV of the Fermi level it is lowest (0.38) at the lower end of that range.", "The remaining notes are on the crystal's structure and ground state.", "Another structure of this formula, one from Alexandria in space group P4/mmm, lies 18 meV per atom below the crystal."]}, "run_times": {"this_property": ["Our DFT code, r²SCAN single point with density of states, 2 runs (4 atoms, 8×8×8 k-mesh, 15×15×15 k-mesh for the density of states): 14 s each on 4 vCPUs (Intel Xeon).", "Of these, the runs added for the analysis of the shells (methods run: r²SCAN) used 56 vCPU-seconds.", "Of these, the runs added for the analysis of the Fermi level (methods run: r²SCAN) used 56 vCPU-seconds.", "A calculation may also rest on runs that weren't added for it."]}}